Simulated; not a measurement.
{"formula": "CdBr2", "space_group": "P6_3mc", "property": "band gap under pressure", "method": {"name": "r²SCAN+rVV10, from cells of slightly less and more volume with the shape and atoms relaxed, at 0 K", "program": "dft", "known_error": "In our tests of r²SCAN on nine mostly stiff crystals without moments, the gap's dE/d ln V was on average 1.0 eV from the measured one and its dE/dP 7 meV per GPa, though a soft crystal's error per GPa can be many times that."}, "notes": ["Its molecules, chains or layers are only weakly bound to one another, so the modulus, and any slope per GPa, is rough.", "The remaining notes are on the crystal's structure and ground state.", "The gap of a halide in r²SCAN+rVV10 is typically 25 to 35% too narrow, by our tests."], "caution": "Some of these results are doubtful; see the notes after them.", "structure": {"cell": {"a": 3.98, "c": 12.567}, "sites": [["Cd", "2b", "1/3", "2/3", 0], ["Br", "2a", 0, 0, 0.1246], ["Br", "2b", "1/3", "2/3", 0.3753]], "relaxed_in": "r²SCAN+rVV10", "starting_structure": "a calculated one from the Materials Project"}, "values": {"gap_slope_with_pressure_meV_per_GPa": 3.8, "gap_slope_with_log_volume_eV": -0.07, "least_direct_gap_slope_with_log_volume_eV": -0.07, "hydrostatic_bulk_modulus_GPa": 19.3}, "ground_state": {"method": "r²SCAN+rVV10", "program": "dft", "energy_above_hull_meV_per_atom": 0, "band_gap_eV": 3.45, "magnetic_order": "none"}, "notes_on_the_results": {"notes": ["With 2% less and more volume (steps of 0.02 in ln V), and the shape and atoms relaxed, the pressure changes by +0.43 and −0.35 GPa, which is a bulk modulus of 19.3 GPa. Each 1% of volume changes a by 0.16% and c by 0.67%.", "The r²SCAN+rVV10 gap changes by +3 meV when squeezed and by 0 meV when stretched, so dE/d ln V is −0.07 eV and dE/dP is 3.8 meV per GPa. The two sides differ, so that slope is rough.", "The gap stays direct, so the least direct gap has nearly the same slope.", "A slope of under 1 eV in the volume is within the method's error, so even its sign is unsure."]}, "run_times": {"this_property": ["r²SCAN+rVV10 relaxation in a fixed cell, 5 runs (6 atoms, 300 k-points): from 10 s (1 step) to 18 s (3 steps) on 4 vCPUs (AMD EPYC), summing to 69 s.", "r²SCAN+rVV10 single point with band energies, 3 runs (6 atoms, 72 k-points, bands at 39 k-points): 9 to 11 s each on 4 vCPUs (AMD EPYC), summing to 30 s.", "Together these used 6.6 vCPU-minutes."]}}